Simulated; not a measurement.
{"formula": "LiNb3O8", "space_group": "Cmcm", "property": "elastic stiffness", "method": {"name": "r²SCAN, from the stresses under strains of about 1% with the atoms relaxed, at 0 K", "program": "dft", "known_error": "In our tests of r²SCAN on semiconductors and insulators without moments, the bulk modulus was typically 6% from the measured one (167 crystals), and the shear modulus 4%, mostly too high (57)."}, "notes": ["The constants are the independent ones, in Voigt's notation, with x along a and y in the plane of a and b.", "The remaining notes are on the crystal's structure and ground state.", "In a wide-gap oxide of Ti, V, Nb, Ta, Mo or W, the gap in r²SCAN is typically 0 to 15% below the measured edge of absorption, by our tests."], "values": {"bulk_modulus_GPa": null, "shear_modulus_GPa": null, "young_modulus_GPa": null, "poisson_ratio": null, "elastically_stable": false, "elastic_constants_GPa": {"C11": 225, "C12": 54.0, "C13": 60.9, "C22": 143, "C23": 89.3, "C33": 170, "C44": 29.9, "C55": 20.6, "C66": -4.3}, "density_g_per_cm3": 3.96}, "structure": {"cell": {"a": 3.804, "b": 20.675, "c": 8.832}, "sites": [["Li", "4c", 0, 0.0139, 0.25], ["Nb", "4c", 0, 0.2596, 0.25], ["Nb", "8f", 0, 0.1274, 0.5562], ["O", "4c", 0, 0.788, 0.25], ["O", "4c", 0, 0.9208, 0.25], ["O", "8f", 0, 0.0645, 0.0746], ["O", "8f", 0, 0.2039, 0.0919], ["O", "8f", 0, 0.3469, 0.0909]], "relaxed_in": "r²SCAN", "starting_structure": "a guess, made by putting other elements into another crystal's structure, and relaxing or resizing it with learned potentials"}, "ground_state": {"method": "r²SCAN", "program": "dft", "energy_above_hull_meV_per_atom": 36, "magnetic_order": "none"}, "notes_on_the_results": {"notes": ["The crystal is mechanically unstable, and has no moduli: the strain ε₆ lowers its energy.", "The remaining notes are on the crystal's structure and ground state.", "The crystal lies 36 meV per atom above another structure of this formula, a measured one (COD 9015591) in space group P2_1/c."]}, "run_times": {"this_property": ["r²SCAN relaxation in a fixed cell for the elastic constants, 7 runs (24 atoms, 60 k-points): from 10 s (3 steps) to 31 s (7 steps) on 16 vCPUs (AMD EPYC), summing to 2.6 min."]}}